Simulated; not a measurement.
{"formula": "TiVO4", "space_group": "P2_1/c", "property": "electronic permittivity and Born charges", "method": {"name": "HSE06 perturbation theory, with the ions held, on the structure from r²SCAN+U (U = 1.4 eV on Ti and 1 eV on V), in its magnetic order", "program": "dft", "known_error": "In our tests of HSE06 on 15 magnetic insulators, beside four in which it gave no value or didn't finish, the electronic permittivity was typically 6% from the measured one, and no crystal's mean error was much over 10%, except in two compounds of Eu, whose values were 20 and 51% too high."}, "notes": ["The indices and the reflectance, at normal incidence, hold well below the gap and above the vibrations, and the polarisability is by Clausius and Mossotti's relation. A single permittivity is a mean over directions, and the single index and the reflectance follow from the mean electronic permittivity. The principal indices are listed lowest first, and the birefringence is their spread.", "Tensors have x along a and y in the plane of a and b, and a Born tensor is that of the atom at its site's listed position, with a row for each direction of the field. An element's sites are numbered in the structure's order.", "The remaining notes are on the crystal's structure and ground state.", "r²SCAN+U can choose the wrong magnetic order, or give one to a crystal that really has none.", "A U can give moments to a compound with one d electron that really has none, as it does the metal SrVO₃, and VO₂, whose ions really pair."], "caution": "Some of these results are doubtful; see the notes after them.", "values": {"electronic_permittivity": 6.87, "refractive_index": 2.62, "principal_refractive_indices": [2.604, 2.605, 2.656], "birefringence": 0.052, "reflectance_below_the_gap": 0.201, "electronic_polarisability_Å3_per_formula_unit": 9.6, "electronic_permittivity_tensor": [[6.83, 0, 0.1], [0, 6.78, 0], [0.1, 0, 7.01]], "born_charges_e": [{"site": "Ti", "mean": 6.7, "tensor": [[6.76, 0.79, 0.63], [0.45, 6.43, -0.72], [0.21, -0.18, 6.93]]}, {"site": "V", "mean": 6.5, "tensor": [[6.42, 1.27, -0.38], [1.63, 6.61, -0.65], [-0.08, -1.18, 6.46]]}, {"site": "O1", "mean": -3.24, "tensor": [[-3.25, 1.43, -0.21], [1.34, -3.08, -0.99], [-0.29, -0.84, -3.39]]}, {"site": "O2", "mean": -3.36, "tensor": [[-3.34, -1.69, 0.09], [-1.81, -3.45, 1.02], [0.22, 1.24, -3.3]]}]}, "structure": {"cell": {"a": 5.413, "b": 4.524, "c": 5.413, "beta": 113.52}, "sites": [["Ti", "2a", 0, 0, 0], ["V", "2d", 0.5, 0, 0.5], ["O", "4e", 0.1523, 0.1946, 0.3472], ["O", "4e", 0.3525, 0.705, 0.6488]], "relaxed_in": "r²SCAN+U (U = 1.4 eV on Ti and 1 eV on V)", "starting_structure": "a calculated one from the Alexandria database"}, "ground_state": {"method": "r²SCAN+U", "program": "dft", "energy_above_hull_meV_per_atom": 20, "magnetic_order": "antiferromagnetic"}, "notes_on_the_results": {"notes": ["Where the gap without exact exchange is narrow or closed, as it is here, HSE06's electronic permittivity can be far off.", "The structure's stability wasn't tested in HSE06. In r²SCAN+U a vibration at Γ is imaginary, at 162i cm⁻¹.", "The remaining notes are on the crystal's structure and ground state.", "Another structure of this formula, one from Alexandria in space group C2/m, lies 15 meV per atom below the crystal."]}, "run_times": {"this_property": ["HSE06 single point (24 atoms, 36 k-points, spin-polarised): 8.7 min on 16 vCPUs (Intel Xeon).", "HSE06 DFPT permittivity and Born charges with their ground state (24 atoms, 36 k-points, further k-points of its own for the field's response, spin-polarised): 13 min on 32 vCPUs (Intel Xeon).", "Together these used 9.1 vCPU-hours."]}}